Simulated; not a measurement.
{"formula": "Sc12Co6Ru", "space_group": "Im-3", "property": "magnetic ground state among collinear orders", "method": {"name": "r²SCAN", "program": "dft", "known_error": "On metals of V to Ni other than oxides and halides in our tests, it told rightly whether a magnet has a net moment or is an antiferromagnet in 82 of 96, made strong magnets' net moments 14% too large on average, and gave moments to 13 of 22 that have no magnetic order. Its competing phases and elements may have used any of our builds. Put on one zero, their energies agreed within 0.13 meV per atom in nine of ten, but about one magnetic run in fifty ended in another state."}, "notes": ["The moments are spins alone, and a site's is that within a sphere whose radius is about 0.4 of its atom's shortest bond.", "Moments that are too large can reverse the polarisation's sign, as they do in iron.", "r²SCAN puts the magnetic metals Cr, Fe and Co too low in energy beside many of their compounds, so one that has been made can seem unstable, most of all where that element is among its competing phases.", "In our tests r²SCAN made most magnetic metals' net moments too large, a few by over half. A weak moment can be several times too large, and even a large one may not be real."], "caution": "Some of these results are doubtful; see the notes after them.", "structure": {"cell": {"a": 8.874}, "sites": [["Sc", "24g", 0, 0.19, 0.2902], ["Co", "12e", 0.1215, 0, 0.5], ["Ru", "2a", 0, 0, 0]], "relaxed_in": "r²SCAN", "starting_structure": "a calculated one from the Alexandria database"}, "values": {"magnetic_order": "ferrimagnetic", "kind_of_order_is_decided_in_this_method": true, "net_moment_μB_per_formula_unit": 1.19, "magnetisation_T": 0.04, "site_moments_μB": {"Sc": -0.14, "Co": 0.89, "Ru": 0.12}, "spin_polarisation_at_fermi_level_percent": -28, "list_of_orders": [{"order": "parallel spins on Co", "energy_meV_per_magnetic_atom": 0}, {"order": "spins opposed in 1/3 of the Co–Co pairs at 3.53 Å", "energy_meV_per_magnetic_atom": 20}, {"order": "spins opposed in all of the Co–Co pairs at 3.53 Å (0.5 μB on Co)", "energy_meV_per_magnetic_atom": 35}, {"order": "no moments", "energy_meV_per_magnetic_atom": 36}]}, "ground_state": {"method": "r²SCAN", "program": "dft", "energy_above_hull_meV_per_atom": 128}, "notes_on_the_results": {"notes": ["By their coarse meshes of k-points, the list's energies can be several meV off.", "The polarisation is averaged over about 0.1 eV, and is negative since it favours the minority spin.", "The sites' moments are largely cancelled by an opposed spin that is spread over the other atoms and between them.", "This is the lowest state found from seven collinear starts. The list's distances and energies, per Co, are from rougher runs with fewer k-points, on the structure relaxed from parallel spins. With the two compared states relaxed and with the full k-points, the best other state whose large spins aren't parallel lies 8.3 meV per Co higher.", "The best other state, which lay at +20 meV per Co in the rougher runs, has relaxed into a structure that differs from the ground state's by a strain of up to 4.3% and shifts of up to 0.22 Å. A start with parallel spins that is relaxed from there reaches no clearly lower form."]}}